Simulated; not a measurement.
{"formula": "Zr7Ni3", "space_group": "P6_3mc", "property": "orbital make-up of the electronic states", "method": {"name": "r²SCAN, with Löwdin's projections of the states", "program": "our DFT code", "known_error": "In our tests on 61 crystals, our DFT code and VASP agreed within 0.05 eV on a centre and 1 point on a share nine times in ten, but another choice of orbitals often changes a share by 10 to 60% of itself, and typically moves a centre by 0.1 eV, or by 0.3 for an early metal's d and 0.7 for a metal's p."}, "notes": ["Our DFT code projects the states on free atoms' orbitals, made orthogonal by Löwdin's method, and our own script averages over energy, so counts and shares are approximate.", "A shell's centre is the mean energy of the middle 80% of its filled states, over all its element's atoms, and its marks are the means around their 10% and 90% points. Its count includes its share of the bonds, so a formally empty shell has one too.", "Energies are from the Fermi level, and states are counted down to −12 eV, or −17 for Zr 4d. A shell may have gaps between its marks, so its centre is a mean and needn't be a level. Weight in a distant band can pull a mark far out, and the centre too.", "Densities of states are of both spins, and are converged to about 5%, except beside narrow peaks and in dips. Those at the Fermi level are averaged over about 0.1 eV, so beside a steep edge they take in its tail.", "The rest of the states lies in shells that aren't named, such as most elements' outer s, or in no orbital, as between the atoms. Most metals' empty p shells aren't projected on, so their neighbours' counts and shares take in part of that weight."], "structure": {"cell": {"a": 8.946, "c": 5.649}, "sites": [["Zr", "2b", "1/3", "2/3", 0], ["Zr", "6c", 0.1313, 0.8687, 0.1664], ["Zr", "6c", 0.4577, 0.5423, 0.4728], ["Ni", "6c", 0.1878, 0.8122, 0.7348]], "relaxed_in": "r²SCAN", "starting_structure": "a calculated one from the Alexandria database"}, "values": {"filled_shells": {"Zr 4d": {"electrons_per_atom": 3.1, "centre_eV": -1.72, "lower_mark_eV": -3.5, "upper_mark_eV": -0.3}, "Ni 3d": {"electrons_per_atom": 8.8, "centre_eV": -2.65, "lower_mark_eV": -3.3, "upper_mark_eV": -1.7}}, "states_at_the_fermi_level_per_eV_per_atom": 1.06, "mean_states_per_eV_per_atom_in_ranges_from_the_fermi_level": {"−1.5 to 0 eV": 1.0, "−0.3 to 0 eV": 0.88, "0 to 0.3 eV": 1.35, "0 to 1.5 eV": 1.05}, "shares_at_the_fermi_level_percent": {"Zr 4d": 74, "Ni 3d": 9, "the rest": 17}, "states_at_the_fermi_level_per_eV_per_atom_of_its_element": {"Zr 4d": 1.12, "Ni 3d": 0.32}}, "ground_state": {"method": "r²SCAN", "program": "our DFT code", "energy_above_hull_meV_per_atom": 12, "magnetic_order": "none"}, "notes_on_the_results": {"notes": ["Within 1.5 eV of the Fermi level the density of states, per eV and atom and averaged over about 0.1 eV, is highest (1.48) at +0.20 eV. It stays above half of that from −1.23 to +0.47 eV. Within 1.5 eV of the Fermi level it is lowest (0.42) at −1.35 eV."]}, "run_times": {"this_property": ["Our DFT code, r²SCAN single point with density of states (20 atoms, 175 k-points, 972-point k-mesh for the density of states): 5.8 min on 4 vCPUs (AMD EPYC)."]}}